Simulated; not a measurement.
{"formula": "BaNiO3", "space_group": "P6_3/mmc", "property": "point defect", "of": {"defect": "K on Ba's site"}, "method": {"name": "HSE06 supercell at one k-point, with the atoms held where r²SCAN left them after a search in PBEsol, and corrected for its size", "program": "VASP 6.6.1, with our DFT code for the band gap and the permittivities, and pydefect 0.10.1 for the correction", "known_error": "Only two deep acceptors' levels were checked, which were 0.06 and 0.13 eV deeper than measured."}, "notes": ["Charges from +1 to −1 were calculated, in a supercell of 60 atoms whose images lie 9.6 Å apart. There, at one mean-value k-point, away from Γ, VASP relaxed seven defect structures with PBEsol, and then, with r²SCAN, the best at each charge that the defect held. A relaxation stops, often at its first step in the second functional, once it is predicted to gain under 4 meV more in the first or 8 meV in the second, and that gain is counted. One that runs out of steps may have up to 50 meV left. The size correction (after Kumagai and Oba) uses a static permittivity of 12 to 103 by axis.", "In such a compound of Ni, HSE06's gap may be too wide as well as too narrow, and the levels' depths err with it.", "The remaining notes are on the crystal's structure and ground state.", "The gap in r²SCAN is typically 20 to 30% too narrow, by our tests."], "caution": "Some of these results are doubtful; see the notes after them.", "structure": {"cell": {"a": 5.65, "c": 4.779}, "sites": [["Ba", "2c", "1/3", "2/3", 0.25], ["Ni", "2a", 0, 0, 0], ["O", "6h", 0.8533, 0.7066, 0.25]], "relaxed_in": "r²SCAN", "starting_structure": "a measured one from the Crystallography Open Database"}, "values": {"host_band_gap_eV": 3.25, "stable_charges": null, "transition_levels": [{"charges": "+1/-1", "above_valence_band_eV": null, "below_conduction_band_eV": null}]}, "ground_state": {"method": "r²SCAN", "program": "our DFT code", "energy_above_hull_meV_per_atom": 0, "magnetic_order": "none"}, "notes_on_the_results": {"notes": ["VASP then ran HSE06 on two of the defect's structures and on the perfect cell, with the atoms held. Those are the states that were stable in r²SCAN or might become so, and the hybrid hasn't tested any other charge. The valence-band top is the perfect cell's highest level, moved by r²SCAN's step from its k-point to the true top, and the gap of 3.3 eV is HSE06's by our DFT code.", "In a hybrid, at least one of this crystal's defects came out stable throughout the gap with its spin spread over many atoms. So the host's own atoms probably take moments in any cell that has spin, which then lies far too low beside those that were run without it. No charge or level here is settled.", "As the Fermi level rises through the gap, the defect's charge seems to go from +1 to −1. (+1/−1) isn't settled: at a charge of 0, the search for a trapped hole found only one that has at most a quarter of its orbital on any one atom, and whose depth this method can't give. Whatever that state's energy, the charges +1 and −1 cross 0.42 eV above the valence-band top and 2.83 eV below the conduction-band bottom, so the acceptor level is at least that deep. The charge of +1 may not be stable at all, since the state at a charge of 0 may lie lower.", "Counting from the valence-band top, the study from r²SCAN's energies, in the same gap, has (+1/−1) unsettled at 0.40 eV.", "At a charge of −1, it has 12 O at 2.86 to 3.05 Å and 6 Ni at 3.49 Å, where Ba had 12 O at 2.83 to 3.01 Å and 6 Ni at 3.47 Å. At a charge of +1, it has 10 O at 2.60 to 2.95 Å, where Ba had 12 O at 2.83 to 3.01 Å (of which 2 O are now 3.39 Å away), and lies 0.4 Å off the site.", "This K has no valence electron left to give once the defect's charge is −1, so at +1 the further holes are on the host's atoms, some of which may have formed a new bond. Only the nearest neighbours are listed, so longer bonds may be left out. The host's Ni may turn high-spin beside a defect, which wasn't sought, so lower states may have been missed."]}, "run_times": {"this_property": ["Our DFT code, r²SCAN single point (10 atoms, 80 k-points): 6 s on 4 vCPUs (AMD EPYC).", "Our DFT code, HSE06 single point with band energies (10 atoms, 80 k-points, bands at 2 k-points): 32 s on 16 vCPUs (AMD EPYC).", "Our DFT code, r²SCAN single point with band energies (10 atoms, 150 k-points, bands at 4 k-points): 6 s on 4 vCPUs (AMD EPYC).", "Our DFT code, r²SCAN DFPT Γ-point phonons, permittivity and Born charges with their ground state (10 atoms, 150 k-points, further k-points of its own for the field's response): 18 s on 16 vCPUs (AMD EPYC).", "Our DFT code, r²SCAN DFPT Γ-point phonons with their ground state (10 atoms, 576 k-points): 37 s on 16 vCPUs (AMD EPYC).", "pydefect, finite-size charge corrections, 18 runs: 2 to 3 s each on 4 vCPUs, summing to 47 s.", "Its runs, timed or not, include those on the perfect crystal, and the semilocal search for the defect's structures."]}}